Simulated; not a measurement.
{"formula": "CuGaTe2", "space_group": "I-42d", "property": "the elastic constants, and the bulk, shear and Young's moduli", "method": {"name": "small strains, starting from the crystal as relaxed in revTPSS", "program": "VASP 6.6.1", "run_in": "revTPSS", "as_run": ["VASP strained the relaxed crystal, in revTPSS."], "in_general": "The cell is strained slightly along each independent direction, its atoms are relaxed, and the elastic constants are read from the stresses, in the ground state's own method and magnetic order. The moduli are Hill's means for a dense polycrystal at 0 K. They say how a perfect crystal gives at first, and nothing of when it yields or breaks. Our DFT code, VASP or ABINIT gives the forces and stresses, and our own scripts fit the constants to them. Outside our DFT code they also relax the atoms, and they correct VASP's stress for its cutoff."}, "notes": ["VASP strained the relaxed crystal, in revTPSS."], "structure": {"cell": {"a": 6.015, "c": 12.006}, "sites": [["Cu", "4a", 0, 0, 0], ["Ga", "4b", 0, 0, 0.5], ["Te", "8d", 0.2363, 0.25, 0.125]], "relaxed_in": "revTPSS", "starting_structure": "a calculated one from the Materials Project"}, "values": {"bulk_modulus_in_GPa": 53, "shear_modulus_in_GPa": 25, "Young's_modulus_in_GPa": 65}, "notes_on_the_results": {"notes": ["Elastic constants in GPa (atoms relaxed under strains of about 1%, x along a and y in the plane of a and b): C₁₁ = 75.0, C₁₂ = 42.7, C₁₃ = 42.3, C₃₃ = 74.4, C₄₄ = 33.9, C₆₆ = 34.5.", "A polycrystal, by Hill's mean: bulk modulus 53.2 GPa, shear modulus 25.3 GPa, Young's modulus 65.5 GPa, Poisson's ratio 0.29."]}, "run_times": {"this_calculation": ["The learned potential PET-OMat, finite-difference Hessian to precondition DFT's relaxation, 4 runs (8 atoms): 10 to 11 s each on 4 vCPUs (AMD EPYC), summing to 43 s.", "VASP, revTPSS relaxation in a fixed cell for the elastic constants, 4 runs (8 atoms, 11×11×11 k-mesh, 3 steps): 9.6 to 27 min each on 32 vCPUs (AMD EPYC), summing to 65 min.", "Together these used 35 vCPU-hours."]}}